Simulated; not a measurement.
{"material": "amorphous Ba₀.₆Si₀.₄O₁.₂N₀.₁₃ on GaSb", "family": "amorphous insulators on silicon, germanium and other cubic channels", "design": {"channel": "GaSb", "host": "Ba", "guest": "Si", "share": 0.4, "nitrogen": 0.1}, "what": "one periodic stack of amorphous Ba₀.₆Si₀.₄O₁.₂N₀.₁₃ and GaSb(001), with two interfaces", "formula": "Ba39Ga48N10O88Sb40Si26", "method": "A stack is periodic, with two abrupt interfaces on GaSb(001), and has no native oxide, interlayer, hydrogen or fixed charge. Both of the channel's faces end in Ga. The insulator has just enough extra anions to take the electrons of the faces' cut bonds. The insulator was melted and quenched between the faces by the learned potential PET-MAD, with every mass set to 25 u, under restraints that keep the channel whole, its back bonds free of anions, the anions apart and the film unpolarised. Then r²SCAN relaxed it for up to about eight steps at one k-point, with the channel's inner planes held, and lined up the two sides by the potentials at their atoms. The insulator's edges are medians over 6 cells of the glass alone, which PET-MAD quenched and r²SCAN relaxed. They are from PBE0 with 1/ε∞ of exact exchange, in one snapshot of PET-MAD's zero-point and 300 K vibrations. The channel's edges are HSE06's at r²SCAN's lattice, with the valence edge raised as spin–orbit coupling raises r²SCAN's. The code is our DFT code, but for the channel's lattice and spin–orbit shift and the glass's ε∞, which are VASP's.", "check_against_measurements": {"summary": "This method failed its check, against internal photoemission from one group on 12 channels and photoemission from seven groups on silicon. Between channels, a change in the insulator's conduction edge over the channel's valence edge was 0.68 eV off (root mean square), where 0.5 was allowed and predicting no change gives 0.70. A change of insulator was 0.69 eV off for electrons, against 0.64, and 0.87 for holes, against 0.92. Without silica, both were about twice as far off as predicting no change. Against internal photoemission, the conduction edges of insulators other than silica lay 0.5 eV too low on silicon, on average, and 0.5 eV too high on germanium. Barriers for holes were 0.7 eV too high on average, and Al₂O₃'s and HfO₂'s on silicon 0.9 to 2.3 eV too high. Nine of the alloy channels weren't compared, SiGe among them. The channel's gap, which the barrier for electrons subtracts, is unchecked, as are the density, the permittivity and the bonds.", "properties": {}}, "caveats": ["The potential feels no long-range field, and it sets where the ions near the interface end up, and so the interface's dipole. Melting eight pairs again in r²SCAN moved their mean barriers by up to 0.7 eV, and the standard errors leave that out.", "A stack has a gap if r²SCAN gives it over 0.3 eV at its one k-point. The others are averaged in, and the mean is unsound if they are the majority.", "By our own rule, a cell is partly crystallised if its cations' strongest Bragg peak is over half a perfect crystal's. Glassy ones have 0.15 to 0.4 of it, and some lie between.", "The hybrid's gaps of these glasses can miss those of real films by about 2 eV either way. Silica's is 9.9 eV against a measured 8.9 (Afanas'ev and Stesmans, 2000)."], "this_stack": {"electron_barrier_ev": 2.295, "hole_barrier_ev": 2.369, "r2scan_gap_at_one_k_point_ev": 0.12}, "mean_of_all_stacks": {"electron_barrier_ev": 2.259, "hole_barrier_ev": 2.406, "percent_with_a_gap": 60.0}, "partly_crystallised": false, "strongest_bragg_peak_of_the_cations": 0.145, "mean_atom_of_the_channel_faces": {"bonds_to_insulator_anions": 1.875, "bonds_to_insulator_cations": 0.0, "bonds_along_the_face": 0.0, "share_with_under_four_bonds": 0.188}, "largest_force_left_ev_angstrom": 0.612, "quench_ps": 13.8, "structure_from_learned_potential": {"lattice_angstrom": [[12.272, 0.0, 0.0], [0.0, 12.272, 0.0], [0.0, 0.0, 37.863]], "sites_fractional": [["Ga", 0.0342, 0.0679, 0.4144], ["Ga", 0.233, 0.2542, 0.399], ["Ga", 0.0114, 0.5795, 0.4165], ["Ga", 0.2189, 0.7136, 0.3922], ["Ga", 0.5162, 0.0118, 0.4084], ["Ga", 0.7205, 0.2142, 0.4095], ["Ga", 0.5132, 0.5101, 0.4064], ["Ga", 0.7131, 0.7264, 0.405], ["Sb", 0.1056, 0.3946, 0.367], ["Sb", 0.373, 0.1218, 0.3664], ["Sb", 0.1196, 0.888, 0.3673], ["Sb", 0.3807, 0.6169, 0.3624], ["Sb", 0.6248, 0.3673, 0.3679], ["Sb", 0.8773, 0.1262, 0.3683], ["Sb", 0.6184, 0.8756, 0.3647], ["Sb", 0.8724, 0.6358, 0.3665], ["Ga", 0.0, 0.2551, 0.3258], ["Ga", 0.2518, 0.9987, 0.3246], ["Ga", 0.0004, 0.7553, 0.3248], ["Ga", 0.2438, 0.4941, 0.3244], ["Ga", 0.4968, 0.2476, 0.3255], ["Ga", 0.7518, 0.998, 0.3256], ["Ga", 0.4991, 0.7516, 0.3232], ["Ga", 0.7511, 0.4965, 0.3264], ["Sb", 0.125, 0.125, 0.2836], ["Sb", 0.375, 0.375, 0.2836], ["Sb", 0.125, 0.625, 0.2836], ["Sb", 0.375, 0.875, 0.2836], ["Sb", 0.625, 0.125, 0.2836], ["Sb", 0.875, 0.375, 0.2836], ["Sb", 0.625, 0.625, 0.2836], ["Sb", 0.875, 0.875, 0.2836], ["Ga", 0.0, 0.0, 0.2431], ["Ga", 0.25, 0.25, 0.2431], ["Ga", 0.0, 0.5, 0.2431], ["Ga", 0.25, 0.75, 0.2431], ["Ga", 0.5, 0.0, 0.2431], ["Ga", 0.75, 0.25, 0.2431], ["Ga", 0.5, 0.5, 0.2431], ["Ga", 0.75, 0.75, 0.2431], ["Sb", 0.125, 0.375, 0.2026], ["Sb", 0.375, 0.125, 0.2026], ["Sb", 0.125, 0.875, 0.2026], ["Sb", 0.375, 0.625, 0.2026], ["Sb", 0.625, 0.375, 0.2026], ["Sb", 0.875, 0.125, 0.2026], ["Sb", 0.625, 0.875, 0.2026], ["Sb", 0.875, 0.625, 0.2026], ["Ga", 0.0, 0.25, 0.1621], ["Ga", 0.25, 0.0, 0.1621], ["Ga", 0.0, 0.75, 0.1621], ["Ga", 0.25, 0.5, 0.1621], ["Ga", 0.5, 0.25, 0.1621], ["Ga", 0.75, 0.0, 0.1621], ["Ga", 0.5, 0.75, 0.1621], ["Ga", 0.75, 0.5, 0.1621], ["Sb", 0.125, 0.125, 0.1215], ["Sb", 0.375, 0.375, 0.1215], ["Sb", 0.125, 0.625, 0.1215], ["Sb", 0.375, 0.875, 0.1215], ["Sb", 0.625, 0.125, 0.1215], ["Sb", 0.875, 0.375, 0.1215], ["Sb", 0.625, 0.625, 0.1215], ["Sb", 0.875, 0.875, 0.1215], ["Ga", 0.9954, 0.0016, 0.0795], ["Ga", 0.2544, 0.2465, 0.081], ["Ga", 0.0061, 0.493, 0.082], ["Ga", 0.251, 0.7488, 0.0826], ["Ga", 0.5033, 0.0012, 0.0813], ["Ga", 0.7503, 0.2509, 0.0794], ["Ga", 0.5049, 0.4993, 0.0798], ["Ga", 0.755, 0.7462, 0.0798], ["Sb", 0.1298, 0.3692, 0.0396], ["Sb", 0.3897, 0.1345, 0.0413], ["Sb", 0.127, 0.8701, 0.0428], ["Sb", 0.3715, 0.6235, 0.04], ["Sb", 0.643, 0.3917, 0.0379], ["Sb", 0.8653, 0.1217, 0.0367], ["Sb", 0.6319, 0.8833, 0.0374], ["Sb", 0.8889, 0.6178, 0.0414], ["Ga", 0.984, 0.2665, 0.0], ["Ga", 0.2692, 0.9857, 0.0089], ["Ga", 0.0489, 0.7067, 0.0045], ["Ga", 0.2324, 0.5094, 0.9984], ["Ga", 0.5289, 0.2584, 0.9997], ["Ga", 0.7035, 0.0398, 0.991], ["Ga", 0.4488, 0.8057, 0.0136], ["Ga", 0.8032, 0.4852, 0.9937], ["O", 0.3091, 0.4722, 0.9583], ["Si", 0.2107, 0.6116, 0.4692], ["Si", 0.1264, 0.8702, 0.7815], ["Ba", 0.5484, 0.839, 0.7946], ["Ba", 0.1649, 0.7448, 0.6492], ["O", 0.1569, 0.0936, 0.9107], ["O", 0.5024, 0.1346, 0.6249], ["O", 0.8354, 0.6959, 0.817], ["O", 0.2209, 0.7477, 0.5836], ["Ba", 0.8083, 0.8529, 0.6223], ["O", 0.5064, 0.464, 0.7624], ["O", 0.7551, 0.6799, 0.884], ["Si", 0.1196, 0.3574, 0.5979], ["Ba", 0.8547, 0.1393, 0.5628], ["O", 0.2595, 0.4867, 0.4747], ["O", 0.3493, 0.7427, 0.8579], ["Si", 0.4968, 0.3527, 0.7395], ["O", 0.4093, 0.2617, 0.7519], ["O", 0.6455, 0.3207, 0.5], ["Ba", 0.6688, 0.4969, 0.8993], ["O", 0.3382, 0.1445, 0.6698], ["O", 0.1835, 0.8513, 0.7414], ["Ba", 0.3385, 0.3577, 0.6442], ["Si", 0.7299, 0.7184, 0.8437], ["Ba", 0.2363, 0.5647, 0.5568], ["Ba", 0.5225, 0.105, 0.7107], ["O", 0.3606, 0.9809, 0.7442], ["Ba", 0.467, 0.521, 0.8259], ["Si", 0.5941, 0.1034, 0.5903], ["O", 0.1271, 0.4236, 0.8259], ["Si", 0.9714, 0.2458, 0.7437], ["Si", 0.6553, 0.8631, 0.7151], ["O", 0.4754, 0.7513, 0.6386], ["O", 0.9323, 0.3336, 0.8238], ["O", 0.2939, 0.0867, 0.6024], ["O", 0.7116, 0.2013, 0.6893], ["Ba", 0.0063, 0.4315, 0.6765], ["O", 0.4648, 0.3148, 0.9589], ["Ba", 0.0908, 0.082, 0.6355], ["Si", 0.834, 0.3354, 0.8569], ["O", 0.1108, 0.6061, 0.5007], ["Ba", 0.3629, 0.8987, 0.5694], ["O", 0.6514, 0.5745, 0.6607], ["O", 0.6177, 0.1161, 0.4253], ["Ba", 0.7739, 0.5116, 0.7778], ["Si", 0.9815, 0.6433, 0.4889], ["O", 0.4791, 0.3798, 0.6977], ["N", 0.9944, 0.902, 0.6573], ["Si", 0.7299, 0.2955, 0.7185], ["O", 0.321, 0.3366, 0.4274], ["Si", 0.0532, 0.3301, 0.806], ["Ba", 0.9462, 0.747, 0.7151], ["Ba", 0.378, 0.1225, 0.9359], ["O", 0.9932, 0.7721, 0.4831], ["Si", 0.7618, 0.5151, 0.6731], ["O", 0.1367, 0.3151, 0.6386], ["Ba", 0.2085, 0.9052, 0.4635], ["O", 0.6964, 0.8462, 0.8413], ["Si", 0.3035, 0.7202, 0.8193], ["O", 0.9755, 0.0376, 0.8363], ["O", 0.2345, 0.961, 0.5241], ["O", 0.2989, 0.7025, 0.4801], ["O", 0.1051, 0.2064, 0.8179], ["Ba", 0.5019, 0.6101, 0.7076], ["O", 0.1616, 0.5277, 0.8853], ["Si", 0.9663, 0.6914, 0.8047], ["N", 0.7964, 0.2079, 0.8675], ["Si", 0.7583, 0.2562, 0.4921], ["O", 0.6609, 0.9692, 0.7415], ["Ba", 0.9592, 0.6112, 0.9055], ["O", 0.6108, 0.1523, 0.9776], ["Si", 0.0251, 0.8549, 0.9394], ["Ba", 0.4873, 0.322, 0.5509], ["Ba", 0.8143, 0.9835, 0.8762], ["O", 0.312, 0.3028, 0.9131], ["O", 0.75, 0.9967, 0.948], ["Si", 0.1369, 0.5511, 0.8442], ["O", 0.6815, 0.6676, 0.5238], ["O", 0.8143, 0.445, 0.6405], ["O", 0.8607, 0.3133, 0.5133], ["O", 0.1296, 0.18, 0.4263], ["O", 0.3807, 0.3174, 0.4944], ["O", 0.3716, 0.8961, 0.9855], ["O", 0.6532, 0.2222, 0.5846], ["Ba", 0.1827, 0.1498, 0.5444], ["N", 0.8405, 0.2857, 0.7434], ["Ba", 0.5247, 0.1255, 0.4871], ["O", 0.3894, 0.7024, 0.7875], ["O", 0.1403, 0.6137, 0.9807], ["O", 0.8855, 0.3643, 0.981], ["N", 0.0624, 0.3355, 0.7618], ["O", 0.4608, 0.951, 0.4492], ["O", 0.4651, 0.4781, 0.4521], ["Ba", 0.7685, 0.7841, 0.9463], ["O", 0.2455, 0.595, 0.821], ["O", 0.9632, 0.1322, 0.7716], ["O", 0.4803, 0.4485, 0.6023], ["Ba", 0.5821, 0.6249, 0.5992], ["N", 0.9399, 0.5477, 0.4587], ["O", 0.0317, 0.1967, 0.9573], ["O", 0.8976, 0.6245, 0.5241], ["O", 0.6208, 0.7545, 0.7365], ["N", 0.1514, 0.6383, 0.4287], ["O", 0.7636, 0.5608, 0.9551], ["O", 0.1318, 0.0061, 0.7884], ["O", 0.8509, 0.5802, 0.695], ["N", 0.9423, 0.8494, 0.9047], ["O", 0.7493, 0.1271, 0.5012], ["Si", 0.4473, 0.848, 0.6649], ["O", 0.0308, 0.0396, 0.5726], ["Ba", 0.6243, 0.3341, 0.6403], ["O", 0.2126, 0.0846, 0.9765], ["O", 0.7912, 0.2763, 0.4492], ["Si", 0.1063, 0.0853, 0.95], ["Ba", 0.7521, 0.1802, 0.8007], ["Ba", 0.8874, 0.4597, 0.5736], ["Ba", 0.521, 0.7523, 0.4671], ["Ba", 0.2888, 0.6643, 0.9216], ["O", 0.8803, 0.4053, 0.8904], ["Si", 0.3797, 0.0835, 0.6344], ["Ba", 0.1203, 0.904, 0.8676], ["O", 0.8326, 0.8292, 0.5431], ["Si", 0.0393, 0.0925, 0.8053], ["O", 0.0183, 0.0051, 0.4564], ["O", 0.2391, 0.3516, 0.5783], ["O", 0.7654, 0.8545, 0.6921], ["Si", 0.3868, 0.3934, 0.9333], ["O", 0.6318, 0.6428, 0.8269], ["O", 0.6201, 0.2873, 0.7453], ["O", 0.2204, 0.8206, 0.8083], ["O", 0.7208, 0.7862, 0.4482], ["Si", 0.3048, 0.8787, 0.7271], ["Ba", 0.2327, 0.1695, 0.7391], ["O", 0.1484, 0.8156, 0.9296], ["O", 0.7918, 0.6582, 0.584], ["O", 0.9696, 0.7716, 0.9692], ["O", 0.5147, 0.076, 0.5571], ["O", 0.0803, 0.4861, 0.5988], ["Ba", 0.802, 0.2187, 0.9353], ["O", 0.4553, 0.4716, 0.9068], ["O", 0.7164, 0.4191, 0.7021], ["Ba", 0.0028, 0.3335, 0.4618], ["O", 0.0214, 0.196, 0.7074], ["Ba", 0.0613, 0.8509, 0.5499], ["O", 0.7355, 0.3998, 0.8354], ["Ba", 0.1141, 0.3044, 0.8939], ["Ba", 0.8603, 0.0407, 0.703], ["Si", 0.359, 0.4004, 0.4623], ["O", 0.9624, 0.6042, 0.7715], ["Ba", 0.1548, 0.5455, 0.7539], ["O", 0.4003, 0.9524, 0.6419], ["Ba", 0.8399, 0.9223, 0.4775], ["O", 0.0331, 0.9784, 0.9584], ["O", 0.112, 0.5976, 0.694], ["Si", 0.7951, 0.7032, 0.5433], ["N", 0.3473, 0.807, 0.6939], ["O", 0.0257, 0.2856, 0.5783], ["Ba", 0.7219, 0.5188, 0.474], ["N", 0.0376, 0.6403, 0.8391], ["N", 0.0081, 0.8127, 0.7865], ["O", 0.6846, 0.0164, 0.6022], ["O", 0.5534, 0.8954, 0.6867], ["O", 0.6137, 0.6155, 0.4204]]}, "structure_after_r2scan": {"lattice_angstrom": [[12.272, 0.0, 0.0], [0.0, 12.272, 0.0], [0.0, 0.0, 37.863]], "sites_fractional": [["Ga", 0.0307, 0.0574, 0.4125], ["Ga", 0.229, 0.2452, 0.3974], ["Ga", 0.0083, 0.5769, 0.4171], ["Ga", 0.2173, 0.7075, 0.3936], ["Ga", 0.5203, 0.0071, 0.4073], ["Ga", 0.7194, 0.2136, 0.4089], ["Ga", 0.5077, 0.5077, 0.4045], ["Ga", 0.7102, 0.7219, 0.4047], ["Sb", 0.1052, 0.3916, 0.3668], ["Sb", 0.3729, 0.1177, 0.366], ["Sb", 0.1218, 0.8843, 0.3673], ["Sb", 0.3774, 0.6168, 0.3612], ["Sb", 0.6228, 0.3657, 0.3674], ["Sb", 0.8759, 0.1269, 0.3676], ["Sb", 0.6222, 0.8732, 0.3637], ["Sb", 0.8722, 0.634, 0.3667], ["Ga", 0.9987, 0.2545, 0.3254], ["Ga", 0.2517, 0.9972, 0.3243], ["Ga", 0.9988, 0.7542, 0.325], ["Ga", 0.2411, 0.4918, 0.3238], ["Ga", 0.4952, 0.2458, 0.3255], ["Ga", 0.7531, 0.999, 0.3253], ["Ga", 0.4991, 0.7522, 0.3229], ["Ga", 0.7504, 0.4955, 0.3266], ["Sb", 0.125, 0.125, 0.2836], ["Sb", 0.375, 0.375, 0.2836], ["Sb", 0.125, 0.625, 0.2836], ["Sb", 0.375, 0.875, 0.2836], ["Sb", 0.625, 0.125, 0.2836], ["Sb", 0.875, 0.375, 0.2836], ["Sb", 0.625, 0.625, 0.2836], ["Sb", 0.875, 0.875, 0.2836], ["Ga", 0.0, 0.0, 0.2431], ["Ga", 0.25, 0.25, 0.2431], ["Ga", 0.0, 0.5, 0.2431], ["Ga", 0.25, 0.75, 0.2431], ["Ga", 0.5, 0.0, 0.2431], ["Ga", 0.75, 0.25, 0.2431], ["Ga", 0.5, 0.5, 0.2431], ["Ga", 0.75, 0.75, 0.2431], ["Sb", 0.125, 0.375, 0.2026], ["Sb", 0.375, 0.125, 0.2026], ["Sb", 0.125, 0.875, 0.2026], ["Sb", 0.375, 0.625, 0.2026], ["Sb", 0.625, 0.375, 0.2026], ["Sb", 0.875, 0.125, 0.2026], ["Sb", 0.625, 0.875, 0.2026], ["Sb", 0.875, 0.625, 0.2026], ["Ga", 0.0, 0.25, 0.1621], ["Ga", 0.25, 0.0, 0.1621], ["Ga", 0.0, 0.75, 0.1621], ["Ga", 0.25, 0.5, 0.1621], ["Ga", 0.5, 0.25, 0.1621], ["Ga", 0.75, 0.0, 0.1621], ["Ga", 0.5, 0.75, 0.1621], ["Ga", 0.75, 0.5, 0.1621], ["Sb", 0.125, 0.125, 0.1215], ["Sb", 0.375, 0.375, 0.1215], ["Sb", 0.125, 0.625, 0.1215], ["Sb", 0.375, 0.875, 0.1215], ["Sb", 0.625, 0.125, 0.1215], ["Sb", 0.875, 0.375, 0.1215], ["Sb", 0.625, 0.625, 0.1215], ["Sb", 0.875, 0.875, 0.1215], ["Ga", 0.9949, 0.0008, 0.0797], ["Ga", 0.255, 0.2459, 0.0808], ["Ga", 0.0066, 0.493, 0.0821], ["Ga", 0.2507, 0.749, 0.0826], ["Ga", 0.5011, 0.0029, 0.0816], ["Ga", 0.7517, 0.2483, 0.0798], ["Ga", 0.5067, 0.4974, 0.0804], ["Ga", 0.7571, 0.7446, 0.08], ["Sb", 0.1294, 0.3687, 0.0395], ["Sb", 0.3878, 0.1326, 0.0398], ["Sb", 0.1254, 0.8687, 0.042], ["Sb", 0.3731, 0.6208, 0.0409], ["Sb", 0.644, 0.3886, 0.0386], ["Sb", 0.863, 0.1168, 0.0366], ["Sb", 0.6301, 0.8817, 0.0386], ["Sb", 0.8907, 0.6174, 0.0407], ["Ga", 0.9823, 0.2635, 0.0017], ["Ga", 0.271, 0.9787, 0.0077], ["Ga", 0.0489, 0.7073, 0.0026], ["Ga", 0.2345, 0.5112, 0.9997], ["Ga", 0.5313, 0.2563, 0.9995], ["Ga", 0.6962, 0.0319, 0.9913], ["Ga", 0.4518, 0.7997, 0.0131], ["Ga", 0.8031, 0.4789, 0.9951], ["O", 0.308, 0.4715, 0.9587], ["Si", 0.2057, 0.5955, 0.4708], ["Si", 0.1079, 0.8521, 0.7826], ["Ba", 0.5385, 0.8323, 0.7956], ["Ba", 0.1579, 0.7604, 0.6562], ["O", 0.1493, 0.1012, 0.9088], ["O", 0.4731, 0.105, 0.6262], ["O", 0.832, 0.6793, 0.8257], ["O", 0.2056, 0.7326, 0.5898], ["Ba", 0.7878, 0.8399, 0.624], ["O", 0.4767, 0.4495, 0.7663], ["O", 0.7265, 0.6674, 0.8866], ["Si", 0.0986, 0.3396, 0.5982], ["Ba", 0.8256, 0.1195, 0.5648], ["O", 0.2494, 0.4683, 0.4717], ["O", 0.3784, 0.7265, 0.8437], ["Si", 0.4765, 0.3388, 0.7427], ["O", 0.3968, 0.2391, 0.7543], ["O", 0.6518, 0.3209, 0.5034], ["Ba", 0.6673, 0.474, 0.9054], ["O", 0.3177, 0.1177, 0.6741], ["O", 0.176, 0.8349, 0.7455], ["Ba", 0.3244, 0.3266, 0.6423], ["Si", 0.7136, 0.7062, 0.8456], ["Ba", 0.2206, 0.5506, 0.5621], ["Ba", 0.5095, 0.0904, 0.7145], ["O", 0.363, 0.9473, 0.7525], ["Ba", 0.4555, 0.5117, 0.8333], ["Si", 0.5624, 0.0844, 0.5908], ["O", 0.137, 0.4037, 0.825], ["Si", 0.9573, 0.2449, 0.7418], ["Si", 0.6353, 0.8511, 0.7164], ["O", 0.4651, 0.7301, 0.6445], ["O", 0.9379, 0.3159, 0.8276], ["O", 0.2636, 0.0601, 0.6071], ["O", 0.6955, 0.1939, 0.6921], ["Ba", 0.9899, 0.4324, 0.6713], ["O", 0.4717, 0.3188, 0.958], ["Ba", 0.0608, 0.0848, 0.6363], ["Si", 0.8365, 0.328, 0.8593], ["O", 0.1029, 0.5883, 0.5014], ["Ba", 0.3424, 0.8805, 0.5704], ["O", 0.6243, 0.5441, 0.658], ["O", 0.6165, 0.1155, 0.4234], ["Ba", 0.7426, 0.4993, 0.7801], ["Si", 0.9741, 0.6307, 0.4903], ["O", 0.4578, 0.364, 0.7006], ["N", 0.9648, 0.9063, 0.6594], ["Si", 0.7162, 0.2895, 0.7208], ["O", 0.3231, 0.3298, 0.4229], ["Si", 0.0524, 0.3156, 0.8057], ["Ba", 0.9212, 0.7385, 0.712], ["Ba", 0.3824, 0.1245, 0.9365], ["O", 0.9887, 0.7606, 0.4864], ["Si", 0.7426, 0.4989, 0.6689], ["O", 0.1263, 0.309, 0.6395], ["Ba", 0.1682, 0.8716, 0.4678], ["O", 0.6852, 0.8348, 0.8425], ["Si", 0.2911, 0.7166, 0.8132], ["O", 0.9435, 0.0406, 0.831], ["O", 0.2028, 0.9333, 0.5282], ["O", 0.2952, 0.6817, 0.4841], ["O", 0.1016, 0.1882, 0.8137], ["Ba", 0.4856, 0.5917, 0.7071], ["O", 0.1674, 0.5322, 0.88], ["Si", 0.9457, 0.6752, 0.8013], ["N", 0.7878, 0.204, 0.8705], ["Si", 0.7578, 0.2484, 0.4926], ["O", 0.6449, 0.9542, 0.7441], ["Ba", 0.9438, 0.6183, 0.8921], ["O", 0.6078, 0.147, 0.9768], ["Si", 0.0203, 0.8508, 0.9354], ["Ba", 0.4792, 0.3163, 0.5484], ["Ba", 0.7961, 0.9742, 0.8777], ["O", 0.3125, 0.3017, 0.914], ["O", 0.7415, 0.9843, 0.9487], ["Si", 0.1403, 0.5359, 0.8384], ["O", 0.6663, 0.6535, 0.5227], ["O", 0.7891, 0.4185, 0.6377], ["O", 0.8668, 0.2924, 0.5133], ["O", 0.1239, 0.1715, 0.424], ["O", 0.3831, 0.3056, 0.4899], ["O", 0.3714, 0.8862, 0.9849], ["O", 0.6215, 0.204, 0.5867], ["Ba", 0.1543, 0.1251, 0.5458], ["N", 0.8249, 0.279, 0.747], ["Ba", 0.5197, 0.1172, 0.4861], ["O", 0.3477, 0.7339, 0.7731], ["O", 0.1464, 0.6165, 0.9803], ["O", 0.883, 0.358, 0.9814], ["N", 0.0495, 0.3293, 0.7617], ["O", 0.4735, 0.944, 0.4484], ["O", 0.4576, 0.4747, 0.4496], ["Ba", 0.7643, 0.77, 0.9495], ["O", 0.2474, 0.5873, 0.8142], ["O", 0.9605, 0.1221, 0.7659], ["O", 0.4555, 0.4354, 0.6009], ["Ba", 0.5606, 0.6123, 0.5993], ["N", 0.9339, 0.5409, 0.4582], ["O", 0.034, 0.1937, 0.9592], ["O", 0.8844, 0.6118, 0.5239], ["O", 0.6033, 0.7405, 0.7372], ["N", 0.1479, 0.6367, 0.4307], ["O", 0.7583, 0.5549, 0.9572], ["O", 0.1127, 0.9878, 0.79], ["O", 0.8322, 0.5821, 0.6821], ["N", 0.9361, 0.8437, 0.9008], ["O", 0.7377, 0.1194, 0.5003], ["Si", 0.4288, 0.8263, 0.6705], ["O", 0.0002, 0.0204, 0.5723], ["Ba", 0.6016, 0.3153, 0.6424], ["O", 0.214, 0.0709, 0.9731], ["O", 0.7864, 0.2731, 0.4496], ["Si", 0.1048, 0.0831, 0.9487], ["Ba", 0.7573, 0.165, 0.8032], ["Ba", 0.8643, 0.4385, 0.5715], ["Ba", 0.5158, 0.746, 0.4674], ["Ba", 0.2774, 0.6615, 0.9232], ["O", 0.8912, 0.3956, 0.8922], ["Si", 0.3523, 0.0536, 0.6384], ["Ba", 0.1073, 0.9323, 0.867], ["O", 0.8139, 0.814, 0.5436], ["Si", 0.0237, 0.083, 0.8017], ["O", 0.0029, 0.9967, 0.4542], ["O", 0.2129, 0.3301, 0.5762], ["O", 0.7427, 0.8443, 0.6924], ["Si", 0.3862, 0.3934, 0.9338], ["O", 0.6219, 0.634, 0.8244], ["O", 0.6061, 0.2863, 0.7475], ["O", 0.1932, 0.8067, 0.8143], ["O", 0.7202, 0.7727, 0.4491], ["Si", 0.3129, 0.8308, 0.741], ["Ba", 0.2236, 0.136, 0.7405], ["O", 0.1448, 0.8172, 0.9239], ["O", 0.7736, 0.6393, 0.5834], ["O", 0.9712, 0.768, 0.9659], ["O", 0.4853, 0.0631, 0.5564], ["O", 0.0555, 0.4669, 0.5972], ["Ba", 0.8084, 0.2034, 0.9374], ["O", 0.4498, 0.4729, 0.9061], ["O", 0.7122, 0.4131, 0.7031], ["Ba", 0.0013, 0.3246, 0.461], ["O", 0.997, 0.2046, 0.7033], ["Ba", 0.0363, 0.8285, 0.5577], ["O", 0.7421, 0.3999, 0.839], ["Ba", 0.1092, 0.3147, 0.8978], ["Ba", 0.8477, 0.0281, 0.7041], ["Si", 0.3556, 0.3905, 0.4589], ["O", 0.9179, 0.5981, 0.767], ["Ba", 0.1241, 0.5398, 0.7527], ["O", 0.3683, 0.9217, 0.6458], ["Ba", 0.8297, 0.913, 0.4793], ["O", 0.0274, 0.9763, 0.9534], ["O", 0.0888, 0.6002, 0.6934], ["Si", 0.7786, 0.6875, 0.5433], ["N", 0.3431, 0.7781, 0.7016], ["O", 0.0018, 0.2601, 0.5842], ["Ba", 0.7154, 0.5119, 0.4715], ["N", 0.0336, 0.6076, 0.8276], ["N", 0.9875, 0.7968, 0.7847], ["O", 0.6547, 0.9959, 0.6002], ["O", 0.5347, 0.8888, 0.6886], ["O", 0.6075, 0.6131, 0.4182]]}, "definitions": "The barrier for holes is the channel's valence edge less the insulator's, and that for electrons is the insulator's conduction edge less the channel's. By our own rule, the glass's valence edge passes over one filled level for every 20 anions, which in oxides usually puts it 0.2 to 0.7 eV under the highest, and with nitrogen can put it further. Its conduction edge passes over up to as many empty levels that are spread over fewer than ten atoms.", "run_times": ["r²SCAN and HSE06 on the channel's crystal in our DFT code (8 atoms): 64 s on 16 vCPUs (AMD EPYC).", "melt, quench and vibrations of the glass with PET-MAD, 6 runs (105 atoms): 956 to 3,351 s each on 4 vCPUs (AMD EPYC, Intel Xeon).", "r²SCAN relaxation of the glass in our DFT code, 6 runs (105 atoms): 312 to 780 s each on 16 vCPUs (Intel Xeon).", "levels of the glass in our DFT code, once with HSE06 and twice with dielectric-dependent PBE0, 6 runs (105 atoms): 253 to 724 s each on 16 vCPUs (AMD EPYC, Intel Xeon).", "melt and quench of the insulator on the channel with PET-MAD, 10 runs (251 atoms): 572 to 1,779 s each on 16 vCPUs (AMD EPYC, Intel Xeon).", "r²SCAN relaxation of the stack in our DFT code, 10 runs (251 atoms): 363 to 861 s each on 16 vCPUs (AMD EPYC, Intel Xeon)."]}